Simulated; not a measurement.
{"formula": "RuAsSe", "space_group": "P2_1", "property": "point defect", "of": {"defect": "I on Se's site", "site": ["Se", "2a", 0.3461, 0.8808, 0.8799]}, "method": {"name": "DD-RSH-CAM supercell at one k-point, with the atoms held where r²SCAN left them after a search in PBEsol, and corrected for its size", "program": "VASP 6.6.1, with our DFT code for the band gap and the permittivities, and pydefect 0.10.1 for the correction", "known_error": "Seventeen donors' levels were 0.19 eV from measured ones on average, but the six deeper than 0.1 eV were 0.4 off and the worst 1.7."}, "notes": ["Charges from +1 to −1 were calculated, in a supercell of 72 atoms whose images lie 11.5 Å apart. There, at one mean-value k-point, away from Γ, VASP relaxed eleven defect structures with PBEsol, and then, with r²SCAN, the best at each charge that the defect held. A relaxation stops, often at its first step in the second functional, once it is predicted to gain under 4 meV more in the first or 8 meV in the second, and that gain is counted. One that runs out of steps may have up to 50 meV left. The size correction (after Kumagai and Oba) uses a static permittivity of 23 to 26 by axis. Of two sites it is on the one that is lowest at a charge of +1, by 0.35 eV in PBEsol. Its other charges were started only there, and on another site its levels may differ.", "Only the nearest neighbours are listed, so longer bonds may be left out."], "caution": "Some of these results are doubtful; see the notes after them.", "values": {"host_band_gap_eV": 1.52, "stable_charges": [1, 0], "further_charges_may_be_stable": true, "transition_levels": [{"charges": "+1/0", "above_valence_band_eV": null, "below_conduction_band_eV": null}]}, "structure": {"cell": {"a": 6.12, "b": 6.09, "c": 6.201, "beta": 112.98}, "sites": [["Ru", "2a", 0.2243, 0, 0.4571], ["Ru", "2a", 0.2247, 0.4985, 0.9591], ["As", "2a", 0.1553, 0.1397, 0.0737], ["As", "2a", 0.3501, 0.6332, 0.3758], ["Se", "2a", 0.1603, 0.3748, 0.5672], ["Se", "2a", 0.3461, 0.8808, 0.8799]], "relaxed_in": "r²SCAN", "starting_structure": "a calculated one from the Open Quantum Materials Database"}, "ground_state": {"method": "r²SCAN", "program": "our DFT code", "energy_above_hull_meV_per_atom": 33, "magnetic_order": "none"}, "notes_on_the_results": {"notes": ["VASP then ran DD-RSH-CAM on two of the defect's structures and on the perfect cell, with the atoms held. Those are the states that were stable in r²SCAN or might become so, and the hybrid hasn't tested any other charge. The valence-band top is the perfect cell's highest level, moved by r²SCAN's step from its k-point to the true top, and the gap of 1.5 eV is DD-RSH-CAM's by our DFT code. DD-RSH-CAM's share of exact exchange falls from 100% at short range to 6% at long range, which is the inverse of the crystal's electronic permittivity, and is half way between at 0.3 Å. Where a band edge is made of d levels whose shell isn't full, DD-RSH-CAM's gap can be far too wide: by 1 to 3 eV in the monoxides from MnO to NiO (Liu et al., 2020, J. Phys.: Condens. Matter 32, 015502). In our tests it is 0.7 eV too wide in TiO₂, whose shell is empty, and in LiCoO₂, whose cobalt has no moment, it is 6.5 eV where HSE06 gives 4.2.", "A carrier is widely spread in the hybrid. In so small a cell its exchange with itself and the size correction then make its level too deep, so that isn't settled.", "As the Fermi level rises through the gap, the defect's charge goes from +1 to 0. (+1/0) isn't settled, and came out 1.27 eV above the valence-band top and 0.25 eV below the conduction-band bottom. No negative state was found to be stable in the gap.", "Counting from the valence-band top, the study from r²SCAN's energies, in HSE06's gap of 1.7 eV, has (+1/0) shallow, about 0.045 eV from the conduction-band bottom by a hydrogen-like model.", "At a charge of +1, it has 3 Ru at 2.60 Å and 1 As at 2.72 Å, where Se had 3 Ru at 2.52 to 2.55 Å and 1 As at 2.53 Å. At a charge of 0, with one unpaired electron and 45% of the atoms' spin on two Ru, it has 3 Ru at 2.60 to 2.63 Å and 1 As at 2.72 Å, where Se had 3 Ru at 2.52 to 2.55 Å and 1 As at 2.53 Å.", "At a charge of 0, DD-RSH-CAM leaves a force of 1.0 eV/Å, net of any in the perfect cell, on an atom, so that state might gain up to some tenths of an eV by relaxing. At a charge of 0 a carrier has a wide orbital, which in so small a cell gains up to 0.10 eV too much by exchange with itself, so it may be bound that much less.", "At a charge of −1 the extra electrons spread widely from each of the search's usual starting structures that settled in PBEsol, whose conduction band lies too low. So four distorted starting structures were relaxed again at a k-point where that band lies 0.23 eV higher. None gave a settled structure with those electrons localised in the gap. A DX centre isn't ruled out.", "The remaining notes are on the crystal's structure and ground state.", "The crystal lies 33 meV per atom above another structure of this formula, one from our own calculations in space group P2_1/c.", "At its size, the gap in r²SCAN is typically 20 to 40% too narrow, by our tests, and can be under half the real one."]}, "run_times": {"this_property": ["Our DFT code, r²SCAN DFPT permittivity and Born charges with their ground state (12 atoms, 5×5×5 k-mesh, further k-points of its own for the field's response): 1.7 min on 16 vCPUs (Intel Xeon).", "Our DFT code, RPA@r²SCAN dielectric matrix at one q-point with its ground state (12 atoms, 4 k-points, 887 empty bands, 150 eV screening cutoff): 54 s on 16 vCPUs (Intel Xeon).", "Our DFT code, DD-RSH-CAM single point (12 atoms, 72 k-points): 4.7 min on 16 vCPUs (Intel Xeon).", "Our DFT code, DD-RSH-CAM's screened stand-in single point with band energies (12 atoms, 72 k-points, bands at 6 k-points): 9.2 min on 16 vCPUs (Intel Xeon).", "Our DFT code, r²SCAN single point (12 atoms, 48 k-points): 19 s on 4 vCPUs (Intel Xeon).", "Our DFT code, HSE06 single point with band energies (12 atoms, 72 k-points, bands at 6 k-points): 4.7 min on 16 vCPUs (Intel Xeon).", "Our DFT code, r²SCAN single point with band energies (12 atoms, 96 k-points, bands at 4 k-points): 29 s on 4 vCPUs (Intel Xeon).", "Our DFT code, r²SCAN DFPT Γ-point phonons, permittivity and Born charges with their ground state (12 atoms, 5×5×5 k-mesh, further k-points of its own for the field's response): 3.1 min on 16 vCPUs (Intel Xeon).", "pydefect, finite-size charge corrections, 11 runs: 2 to 4 s each on 4 vCPUs, summing to 29 s.", "Its runs, timed or not, include those on the perfect crystal, and the semilocal search for the defect's structures."]}}